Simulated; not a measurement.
{"formula": "Rh3Sb2As2", "space_group": "P2_1/c", "property": "Mössbauer parameters", "of": {"nucleus": "121Sb"}, "method": {"name": "r²SCAN", "program": "dft", "known_error": "In our tests its isomer shifts missed 16 measured ones by 0.5 mm/s on average, and its quadrupole couplings missed 83 measured ones of various elements, three of them Sb's, by 10% in the median."}, "notes": ["The parameters are for atoms at rest. Velocities are for the γ ray of 37.13 keV. The coupling is eQVzz, for the ground level's tabulated quadrupole moment Q of −543 mb (Stone, IAEA, INDC(NDS)-0833, 2021).", "The isomer shift is against InSb, from the density at the nucleus by a straight line that is fitted to the measured shifts of 16 sites. In our tests that line put InSb itself at +0.47 mm/s, and not at zero. How well it ranks similar crystals hasn't been tested.", "Spin–orbit coupling is left out, which can move the gradients at and beside Sb. In our tests it moved some heavy elements' by next to nothing, and Bi's in Bi₂Se₃ by over half."], "structure": {"cell": {"a": 6.648, "b": 6.716, "c": 6.569, "beta": 113.55}, "sites": [["Rh", "2a", 0, 0, 0], ["Rh", "4e", 0.3073, 0.0191, 0.794], ["Sb", "4e", 0.1306, 0.6564, 0.8977], ["As", "4e", 0.3632, 0.159, 0.1594]], "relaxed_in": "r²SCAN", "starting_structure": "a calculated one from the Alexandria database"}, "values": {"sites": {"Sb": {"isomer_shift_mm_per_s": -0.36, "quadrupole_coupling_mm_per_s": -8.42, "Vzz_1e21_V_per_m2": 19.2, "asymmetry": 0.34, "Vzz_axis": "at 81° to its shortest bond (to Rh)"}}}, "ground_state": {"method": "r²SCAN", "program": "dft", "energy_above_hull_meV_per_atom": 98, "magnetic_order": "none"}, "notes_on_the_results": {"notes": ["By Löwdin's projections, Sb's valence shell holds 1.67 s and 3.18 p electrons, of which the p orbital along the axis of Vzz holds 0.97 electrons, and the two across it 1.10 each on average. These counts move charge from anions to cations, so they compare only between sites with like neighbours, and to about 0.03 electron. In our tests an imbalance of under 0.2 electron followed the gradient poorly. In a few test crystals an s electron was worth about −19 mm/s of shift, and a p electron +1."]}, "run_times": {"this_property": ["r²SCAN single point with electric field gradients, 2 runs (14 atoms): 23 s (336 k-points) and 59 s (720 k-points) on 16 vCPUs (Intel Xeon).", "r²SCAN single point (14 atoms, 336 k-points): 52 s on 16 vCPUs (Intel Xeon).", "Together these used 36 vCPU-minutes."]}}